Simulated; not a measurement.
{"formula": "Ba2Ca4Pt", "space_group": "I4/mmm", "property": "orbital make-up of the electronic states", "method": {"name": "r²SCAN, with Löwdin's projections of the states", "program": "our DFT code", "known_error": "In our tests on 61 crystals, our DFT code and VASP agreed within 0.05 eV on a centre and 1 point on a share nine times in ten, but another choice of orbitals often changes a share by 10 to 60% of itself, and typically moves a centre by 0.1 eV, or by 0.3 for an early metal's d and 0.7 for a metal's p."}, "notes": ["Our DFT code projects the states on free atoms' orbitals, made orthogonal by Löwdin's method, and our own script averages over energy, so counts and shares are approximate.", "The values leave out spin–orbit coupling.", "The remaining notes are on the crystal's structure and ground state.", "r²SCAN can give a metal moments that are too large, or that the real one lacks, and can choose the wrong order."], "caution": "Some of these results are doubtful; see the notes after them.", "values": {"filled_shells": null, "shares_at_the_fermi_level_percent": null}, "structure": {"cell": {"a": 5.607, "c": 22.115}, "sites": [["Ba", "4e", 0, 0, 0.3175], ["Ca", "4c", 0, 0.5, 0], ["Ca", "4e", 0, 0, 0.1246], ["Pt", "2a", 0, 0, 0]], "relaxed_in": "r²SCAN", "starting_structure": "a calculated one from the Alexandria database"}, "ground_state": {"method": "r²SCAN", "program": "our DFT code", "energy_above_hull_meV_per_atom": 84, "magnetic_order": "ferromagnetic", "kind_of_order_is_decided_in_this_method": false}, "notes_on_the_results": {"notes": ["A run for this analysis departs from the ground state's: a moment differs by 0.36 μB. So one of the two isn't converged, or they are in different states. For that reason its figures, which follow, don't count as the crystal's values. Filled states per atom, of the shells that this analysis covers, with their centre, and in brackets their mean energies around the 10% and the 90% mark: Ba 5p, 6.0 electrons at −14.93 eV (−14.97 to −14.89); Pt 5d, 9.6 electrons at −3.47 eV (−3.60 to −3.24). Energies are from the Fermi level, and states are counted down to −12 eV, or −17 for Ba 5p. A shell may have gaps between its marks, and a little weight in a distant band can pull either one far out.", "A run for this analysis departs from the ground state's: a moment differs by 0.36 μB. So one of the two isn't converged, or they are in different states. For that reason its figures, which follow, don't count as the crystal's values. States at the Fermi level, per eV and per atom of each element: Ba 5d 0.737, Ca 3d 0.179 and Pt 5d 0.017. So the states there are 47% Ba 5d, 23% Ca 3d, 1% Pt 5d and 29% in other orbitals. The d shells of Ba and Ca are wide enough to take in part of their neighbours' states, so their shares can be too high. All the states, of both spins, per eV and atom: 0.445 at the Fermi level. Below it they average 0.817 over 0.3 eV and 0.700 over 1.5 eV, and above it 0.916 and 1.453. Within 1.5 eV of the Fermi level, and averaged over about 0.1 eV, that density is highest (1.88) at +0.70 eV. It is lowest (0.34) at −1.15 eV.", "The remaining notes are on the crystal's structure and ground state.", "The magnetic order is undecided, since a rougher run with opposed spins, which are slight within the atomic spheres, ended near or below parallel spins and wasn't followed up."]}, "run_times": {"this_property": ["Our DFT code, r²SCAN single point with density of states, 8 runs (7 atoms, 12×12×12 k-mesh for the density of states, spin-polarised): from 88 s (7×7×7 k-mesh) to 4.3 min (10×10×10 k-mesh) on 16 vCPUs, summing to 20 min.", "Of these, the runs added for the analysis of the shells (methods run: r²SCAN) used 2.6 vCPU-hours.", "Of these, the runs added for the analysis of the Fermi level (methods run: r²SCAN) used 2.7 vCPU-hours.", "A calculation may also rest on runs that weren't added for it."]}}